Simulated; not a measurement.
{"fragment": "SiHCl3", "formula": "SiHCl3", "covered_by": "W*, 23 in the cell, or 18.5 a nm²", "face": "tetragonal WSi₂(112)", "about": "Part of a network of reactions for the thermal atomic layer deposition of WSi2 on itself. The slab was cut from the crystal at rev-vdW-DF2's lattice (a = 3.226, c = 7.858 Å), and is 8.4 Å thick, with its lowest 57% of atoms held and Si outermost. In rev-vdW-DF2 it had the lowest surface energy of 19 endings of 9 low-index faces that aren't polar, each in its smallest cell, at chemical potentials midway between those of the film's equilibria with its two neighbouring solids. In rev-vdW-DF2's tests of this slab with Cl, CO and an adatom, a finer k-mesh than the energies' moved an energy of adsorption by up to 0.005 eV (0.3%), a wider cell (where the site was the same) by 0.04 eV (2.4%), and more held layers by 0.09 eV (5.5%), where the percentages are of those energies' mean size. Its outer atoms shift off their symmetric places, in patterns that lie within 0.02 eV a cell of one another. The film is taken to be this form of the crystal, though it may grow in another, or be amorphous.", "method": "Plane-wave PAW DFT in our DFT code. rev-vdW-DF2 made the structures and vibrations, from starts that learned potentials proposed, and r²SCAN+rVV10, optB88-vdW and RPBE are single points on those structures. optB88-vdW is close kin to rev-vdW-DF2, so their agreement shows little. RPBE has no dispersion, so it binds large fragments too weakly, to the slab and to each other. A star marks what is adsorbed. Energies are electronic, with no zero-point energy unless they say so. PET-MAD ran with D3 dispersion. The slab is W24Si60, with its lowest 48 atoms held, in a cell of 1.24 nm² by 30 Å, with a dipole correction. Its k-mesh is 2×2 shifted for structures and 3×3 for energies, which are extrapolated from a Gaussian smearing of 0.2 eV. Each energy had a search for lower electronic states. rev-vdW-DF2's also tested for a magnet, and the other methods have spin only where it found one. In a bond or a structure the slab's atoms are marked (s) and the layer's (l), and z is from the slab's highest atom under the layer alone. Atoms count as bonded within 1.22 times the sum of their covalent radii plus 0.1 Å, and hollows of different stacking aren't told apart. The layer serves as the surface. Its atoms stay near their places in the lowest arrangement found in which all touch the slab, and none of the slab's moves by over about 1.8 Å. Each energy is taken against that layer alone. Whatever the equation names is added to the whole layer. Whether such a layer would form, or last at a process's temperature, isn't tested here.", "the_layer_alone_in_rev-vdW-DF2": {"copies_by_their_bonds": {"W to 1 Si": 8, "W to 5 Si and 2 W": 5, "W to 2 Si": 4, "W to 3 Si and 1 W": 3, "W to 2 Si and 1 W": 2, "W to 5 Si and 1 W": 1}, "contacts_of_bonding_length_between_copies": {"W–W": 73}}, "known_errors": ["Against 9 binding energies of H, O and small molecules on Ru, Rh and Ir, derived from measurements, the mean absolute error was 0.33 eV (29% of the mean size) in rev-vdW-DF2, 0.49 (43%) in r²SCAN+rVV10, 0.33 (29%) in optB88-vdW and 0.29 (25%) in RPBE. In rev-vdW-DF2, all of them were too strong. RPBE's error is mostly that of NH₃ and two alkanes, which it binds too weakly or not at all. In rev-vdW-DF2, 7 differences between them of over 0.2 eV (0.61 on average) were 25% off, and 100% had the right sign. So rev-vdW-DF2 missed our pass mark (0.2 eV and 25%, with differences under 50% off and 85% right in sign). Trends between faces are barely tested. No measured case had a halogen, a precursor or a large ligand, or was on Mo or a compound.", "That check is of clean faces. Among spectators only two values were checked, water's binding among O on Ru and CO's barrier to burning among O on Rh (with 0.44 of a layer, against the measured 0.5), and the mean absolute error was 0.18 eV (20% of the mean size) in rev-vdW-DF2, 0.33 (37%) in r²SCAN+rVV10, 0.18 (21%) in optB88-vdW and 0.27 (30%) in RPBE. These are too few for a pass.", "A lower arrangement may exist. A fragment that is no step's reactant has seldom had such a start.", "Of 161 random states and tops on covered faces, a search twice as long from another seed found one lower by over 0.1 eV for 29 (18%), by 1.12 eV at most, and only a higher one for 25. It found one for 1 of the 2 that had none.", "In 14 random cases with no spin in the narrower cells, VASP's r²SCAN+rVV10 gave the saddles' heights over their two ends within 0.008 eV of this program's on average (1.0% of their mean size), and 0.04 eV at worst."], "search": "The learned potential PET-MAD relaxed 112 starts, and then 64 changes to the lowest. The starts brought the free molecule down onto the layer, so a lower form may lie behind a barrier. Another learned potential relaxed the lowest again, with more starts. DFT relaxed 5 of the proposed structures.", "outcome": "No minimum was found in which it and the layer both stay whole. In rev-vdW-DF2 the lowest of the starts that broke gave SiH* + 3 Cl*.", "run_times": ["a search for a fragment's layers with the learned potential PET-MAD (112 atoms): 5,081 s on 16 vCPUs (AMD EPYC).", "anneals by molecular dynamics, and relaxations with a learned potential, and not DFT (107 atoms): 39 s on one shared H100.", "relaxations with a learned potential, and not DFT, 2 runs (107 to 112 atoms): 2 to 11 s each on one shared H100.", "rev-vdW-DF2 relaxation of a slab in our DFT code, 9 runs (107 to 112 atoms): 163 to 984 s each on 16 vCPUs (AMD EPYC, Intel Xeon).", "rev-vdW-DF2 single point on a slab in our DFT code, with a search for lower electronic states, 3 runs (107 atoms): 38 to 632 s each on 16 vCPUs (AMD EPYC).", "a search for a fragment's poses with the learned potential PET-MAD (112 atoms): 981 s on 16 vCPUs (AMD EPYC).", "r²SCAN+rVV10 single point on a slab in our DFT code, with a search for lower electronic states (107 atoms): 255 s on 16 vCPUs (AMD EPYC).", "optB88-vdW single point on a slab in our DFT code, with a search for lower electronic states (107 atoms): 81 s on 16 vCPUs (AMD EPYC).", "RPBE single point on a slab in our DFT code, with a search for lower electronic states (107 atoms): 72 s on 16 vCPUs (AMD EPYC)."]}